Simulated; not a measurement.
{"material": "amorphous Si₉₂Ba₈ oxynitride with 66% N", "family": "silicate glasses and oxynitrides", "design": {"base": "Si", "second": "Ba", "second_percent": 8, "third": null, "third_percent": 0, "fourth": null, "fourth_percent": 0, "nitrogen": 66}, "nominal_atomic_percent": {"Ba": 3.27, "N": 38.99, "O": 20.09, "Si": 37.65}, "method": "One cell of this glass, which learned potentials quenched from the melt and DFT then relaxed. One cell's values scatter about the glass's. Springs kept the hot anions from pairing. So fast a quench leaves more disorder than a real glass has, and the composition may really crystallise or unmix. VASP then calculated the cells in r²SCAN+rVV10 at one k-point, without spin. A cell counts as relaxed if no force is over 0.15 eV/Å. A learned potential proposes how the ions follow a strain or a field, and directions in which it slides are pinned. That can leave one cell's modulus a fifth too high. The moduli are Voigt's averages, an upper bound. Neighbours are counted within 1.32 times the cation's usual distance to its three nearest anions, and their means are over the cations. The mean bond length averages each kind of bond's median. The formation energy is from the elements' crystals and molecules, whose runs had their own cutoff and k-meshes, with no correction. The electrons' responses are plain r²SCAN's. The spectrum is of independent electrons on a finer mesh, with the empty bands raised by HSE06's shift. Tauc's line is fitted where α is 30,000 to 200,000 per cm, and no gap is given where it ends well below the cells' lowest transitions. The index is at 633 nm, from ε∞ in a finite field, with that spectrum's dispersion.", "check_against_measurements": {"summary": "Against measurements on dense films and bulk glasses of oxides and oxynitrides, this method's mean error, and its root-mean-square error in a change, were: density 1% low and 5% (45 cases); Young's modulus 18% low and 21% (29 cases); index 1% high and 3% (34 cases); dielectric constant κ 3% low and 37% (76 cases); Tauc gap 13% low and 23% (31 cases, and 1 with no value). Over amorphous materials of all sorts, they were 1% high and 2% for 50 bond lengths, and 1% high and 13% for 53 coordination numbers. No formation energy or thermal conductivity was compared.", "properties": {"density": {"bar": "met", "least_change_taken_as_resolved": "12%"}, "Young's modulus": {"bar": "missed, with an error in a change of 21% (23% among films), against a bar of 11% and 64% for predicting no change", "least_change_taken_as_resolved": "26%"}, "refractive index": {"bar": "missed, with an error in a change of 4.1% among films, against a bar of 3.5% and 19% for predicting no change", "least_change_taken_as_resolved": "7%"}, "dielectric constant κ": {"bar": "missed, with an error in a change of 37% (45% among films), against a bar of 15% and 90% for predicting no change", "least_change_taken_as_resolved": "45%"}, "Tauc gap": {"bar": "missed, with an error in a change of 23%, against a bar of 9% and 39% for predicting no change", "least_change_taken_as_resolved": "26%"}, "mean bond length": {"bar": "missed, with an error in a change of 2.7% among films, against a bar of 2% and 22% for predicting no change", "least_change_taken_as_resolved": "4%"}, "mean coordination number": {"bar": "missed, with an error in a change of 13% (15% among films), against a bar of 10% and 69% for predicting no change", "least_change_taken_as_resolved": "17%"}}}, "atoms_in_the_cell": {"Ba": 4, "N": 40, "O": 20, "Si": 38}, "density_g_per_cm3": 3.097, "youngs_modulus_gpa": 129.873, "mean_coordination": 4.333, "mean_bond_length_angstrom": 1.924, "formation_energy_ev_per_atom": -1.647, "bulk_modulus_gpa": 88.683, "shear_modulus_gpa": 51.704, "failures": [], "structure_from_the_learned_potential": {"cubic_cell_side_angstrom": 10.994, "positions_angstrom": {"Ba": [[7.781, 1.907, 6.94], [1.857, 7.659, 7.454], [8.342, 3.561, 3.008], [9.901, 3.121, 10.256]], "N": [[5.876, 2.228, 10.939], [3.441, 0.146, 9.305], [5.674, 6.175, 5.261], [5.491, 2.612, 2.73], [1.749, 9.351, 4.685], [7.875, 6.151, 7.2], [7.536, 3.854, 9.015], [6.472, 6.683, 9.583], [10.395, 1.131, 8.16], [3.425, 4.516, 6.704], [3.554, 4.538, 3.932], [10.921, 5.033, 2.615], [2.244, 8.803, 10.779], [4.134, 8.484, 8.668], [2.433, 6.394, 1.888], [1.557, 6.202, 4.931], [1.325, 10.538, 7.633], [9.856, 5.494, 5.265], [3.666, 7.919, 4.352], [10.579, 9.408, 1.068], [3.263, 1.888, 4.147], [0.389, 7.559, 3.148], [8.166, 7.987, 5.526], [2.935, 3.12, 9.598], [10.173, 7.828, 7.142], [3.807, 4.098, 1.107], [0.677, 6.909, 0.183], [2.847, 1.803, 6.991], [4.829, 8.82, 10.992], [3.497, 6.285, 10.236], [0.841, 0.905, 5.289], [9.694, 10.549, 5.996], [6.816, 7.719, 1.162], [8.766, 8.121, 2.853], [3.451, 1.362, 1.072], [3.876, 10.126, 6.446], [10.308, 10.305, 3.53], [10.896, 9.353, 9.449], [8.495, 9.465, 8.043], [7.471, 9.119, 10.324]], "O": [[3.995, 10.507, 3.462], [5.68, 5.148, 7.566], [6.533, 10.816, 1.102], [5.166, 2.621, 8.188], [7.627, 0.686, 9.696], [4.919, 6.263, 2.543], [5.492, 3.403, 5.367], [5.894, 8.269, 6.751], [1.628, 0.308, 2.743], [7.486, 5.827, 3.201], [8.431, 1.894, 0.883], [8.837, 1.647, 4.598], [1.15, 0.923, 10.269], [1.39, 3.514, 5.354], [9.111, 7.199, 9.609], [5.181, 4.49, 9.913], [7.72, 10.295, 4.235], [6.137, 8.35, 3.794], [8.564, 6.168, 0.683], [6.06, 10.454, 8.12]], "Si": [[0.384, 0.027, 9.057], [10.246, 8.887, 2.557], [2.093, 2.036, 5.401], [9.095, 9.099, 6.537], [6.789, 7.058, 6.228], [5.025, 9.355, 7.493], [6.044, 3.19, 9.534], [0.659, 6.301, 1.811], [4.756, 2.589, 1.243], [5.064, 4.83, 6.125], [9.661, 8.425, 8.753], [1.935, 7.697, 4.062], [7.695, 8.696, 3.985], [3.65, 5.27, 2.358], [2.441, 4.75, 5.235], [9.131, 0.105, 4.448], [0.862, 10.694, 4.039], [3.603, 9.537, 10.024], [9.266, 6.574, 6.306], [3.688, 4.541, 10.468], [6.373, 9.241, 0.62], [4.548, 3.047, 4.011], [7.389, 10.173, 9.071], [3.488, 9.606, 4.751], [5.119, 7.087, 3.909], [4.916, 7.384, 9.877], [7.747, 7.356, 10.632], [7.18, 1.114, 0.283], [0.029, 0.389, 6.737], [10.958, 5.864, 4.101], [0.48, 8.691, 10.945], [2.758, 1.41, 10.402], [3.574, 3.07, 7.876], [3.17, 0.792, 2.757], [7.91, 6.811, 2.06], [2.908, 0.169, 7.552], [6.998, 5.411, 8.499], [2.41, 7.133, 0.284]]}}, "structure_relaxed_by_dft": {"cubic_cell_side_angstrom": 11.021, "positions_angstrom": {"Ba": [[7.559, 1.816, 6.879], [1.831, 7.689, 7.546], [8.433, 3.581, 2.971], [9.882, 2.966, 10.195]], "N": [[5.893, 2.242, 10.979], [3.451, 0.134, 9.328], [5.672, 6.2, 5.277], [5.501, 2.61, 2.746], [1.76, 9.402, 4.703], [7.897, 6.176, 7.217], [7.541, 3.841, 9.003], [6.491, 6.681, 9.612], [10.429, 1.11, 8.198], [3.447, 4.511, 6.712], [3.577, 4.557, 3.939], [10.972, 5.066, 2.641], [2.254, 8.794, 10.767], [4.17, 8.497, 8.674], [2.456, 6.388, 1.852], [1.585, 6.237, 4.958], [1.335, 10.556, 7.648], [9.907, 5.559, 5.285], [3.675, 7.959, 4.344], [10.675, 9.433, 1.099], [3.271, 1.904, 4.171], [0.418, 7.588, 3.169], [8.19, 8.012, 5.543], [2.951, 3.11, 9.626], [10.181, 7.876, 7.171], [3.85, 4.115, 1.107], [0.676, 6.931, 0.191], [2.852, 1.808, 7.005], [4.83, 8.828, 11.011], [3.512, 6.283, 10.24], [0.832, 0.924, 5.318], [9.702, 10.589, 6.014], [6.843, 7.758, 1.176], [8.804, 8.146, 2.859], [3.461, 1.373, 1.082], [3.901, 10.16, 6.459], [10.336, 10.344, 3.55], [10.919, 9.378, 9.49], [8.519, 9.519, 8.077], [7.466, 9.145, 10.345]], "O": [[4.002, 10.548, 3.476], [5.697, 5.173, 7.576], [6.504, 10.838, 1.096], [5.171, 2.601, 8.21], [7.607, 0.706, 9.724], [4.934, 6.298, 2.548], [5.511, 3.408, 5.387], [5.939, 8.308, 6.753], [1.634, 0.34, 2.774], [7.524, 5.837, 3.209], [8.437, 1.85, 0.915], [8.824, 1.658, 4.613], [1.169, 0.888, 10.299], [1.41, 3.541, 5.366], [9.127, 7.243, 9.636], [5.189, 4.481, 9.917], [7.74, 10.316, 4.249], [6.169, 8.361, 3.811], [8.554, 6.171, 0.679], [6.076, 10.49, 8.125]], "Si": [[0.397, 0.003, 9.079], [10.281, 8.925, 2.572], [2.093, 2.05, 5.421], [9.098, 9.143, 6.567], [6.805, 7.073, 6.237], [5.044, 9.375, 7.497], [6.063, 3.183, 9.556], [0.688, 6.329, 1.83], [4.773, 2.599, 1.254], [5.077, 4.847, 6.139], [9.678, 8.468, 8.782], [1.94, 7.747, 4.112], [7.729, 8.712, 3.994], [3.676, 5.286, 2.355], [2.465, 4.78, 5.247], [9.148, 0.113, 4.461], [0.861, 10.743, 4.061], [3.615, 9.542, 10.032], [9.286, 6.625, 6.324], [3.705, 4.537, 10.49], [6.367, 9.258, 0.616], [4.561, 3.058, 4.024], [7.404, 10.209, 9.099], [3.501, 9.642, 4.766], [5.128, 7.116, 3.921], [4.938, 7.387, 9.89], [7.76, 7.369, 10.662], [7.167, 1.11, 0.298], [0.015, 0.393, 6.76], [11.012, 5.905, 4.122], [0.496, 8.706, 10.974], [2.772, 1.399, 10.432], [3.583, 3.072, 7.898], [3.182, 0.815, 2.777], [7.931, 6.835, 2.065], [2.917, 0.173, 7.576], [7.023, 5.415, 8.509], [2.42, 7.126, 0.259]]}}, "run_times": ["melt and quench on the learned potential PET-MAD-S 1.6 (with VASP's single points, to correct its pressure), 6 runs (98 to 102 atoms): 5,511 to 6,148 s each on 4 vCPUs (AMD EPYC).", "r²SCAN+rVV10 relaxation in VASP, 6 runs (98 to 102 atoms): 179 to 630 s each on 16 vCPUs (AMD EPYC, Intel Xeon).", "r²SCAN response to a field in VASP, 4 runs (98 to 102 atoms): 808 to 1,533 s each on 16 vCPUs (AMD EPYC, Intel Xeon).", "r²SCAN+rVV10 force constants in VASP, 4 runs (98 to 102 atoms): 393 to 874 s each on 16 vCPUs (AMD EPYC).", "r²SCAN+rVV10 elastic constants in VASP, with no result: 654 s on 16 vCPUs (Intel Xeon).", "HSE06 levels in VASP, 4 runs (98 to 102 atoms): 95 to 146 s each on 16 vCPUs (AMD EPYC, Intel Xeon).", "r²SCAN optical spectrum in VASP, 4 runs (98 to 102 atoms): 429 to 741 s each on 16 vCPUs (AMD EPYC, Intel Xeon).", "r²SCAN+rVV10 elastic constants in VASP, 5 runs (98 to 102 atoms): 693 to 1,028 s each on 16 vCPUs (AMD EPYC, Intel Xeon)."]}